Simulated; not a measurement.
{"formula": "C8H12Br2O4", "space_group": "P2_1/c", "property": "point defect", "of": {"defect": "Br vacancy"}, "method": {"name": "DD-RSH-CAM supercell at one k-point, with the atoms held where r²SCAN+rVV10 left them after a search in PBEsol, and corrected for its size", "program": "VASP 6.6.1, with our DFT code for the band gap and the permittivities, and pydefect 0.10.1 for the correction", "known_error": "Seven anion vacancies' levels were 0.2 eV from measured ones on average."}, "notes": ["Charges from +3 to −1 were calculated, in a supercell of 104 atoms whose images lie 8.7 Å apart. There, at one mean-value k-point, away from Γ, VASP relaxed ten defect structures with PBEsol, and then, with r²SCAN+rVV10, the best at each charge that the defect held. A relaxation stops, often at its first step in the second functional, once it is predicted to gain under 4 meV more in the first or 8 meV in the second, and that gain is counted. One that runs out of steps may have up to 50 meV left. The size correction (after Kumagai and Oba) uses a static permittivity of 2.8 to 3.4 by axis.", "Only the nearest neighbours are listed, so longer bonds may be left out.", "The remaining notes are on the crystal's structure and ground state.", "In a crystal of molecules, the gap in r²SCAN+rVV10 was typically 35 to 45% narrower than by G₀W₀ in our tests."], "caution": "Some of these results are doubtful; see the notes after them.", "structure": {"cell": {"a": 4.365, "b": 11.834, "c": 10.459, "beta": 90.84}, "sites": [["C", "4e", 0.0575, 0.0017, 0.3161], ["C", "4e", 0.0706, 0.0411, 0.4532], ["C", "4e", 0.2302, 0.0796, 0.2286], ["C", "4e", 0.2939, 0.1398, 0.0171], ["H", "4e", 0.0561, 0.6211, 0.0456], ["H", "4e", 0.1754, 0.0119, 0.7186], ["H", "4e", 0.1817, 0.124, 0.9256], ["H", "4e", 0.3072, 0.0609, 0.4805], ["H", "4e", 0.2836, 0.2291, 0.0417], ["H", "4e", 0.5322, 0.1122, 0.0167], ["O", "4e", 0.1243, 0.0745, 0.1089], ["O", "4e", 0.4451, 0.1373, 0.2637], ["Br", "4e", 0.2585, 0.6476, 0.7928]], "relaxed_in": "r²SCAN+rVV10", "starting_structure": "a measured one from the Crystallography Open Database"}, "values": {"host_band_gap_eV": 8.24, "stable_charges": [1, 0, -1], "transition_levels": [{"charges": "+1/0", "above_valence_band_eV": 3.52, "below_conduction_band_eV": 4.72}, {"charges": "0/-1", "above_valence_band_eV": 6.17, "below_conduction_band_eV": 2.08}]}, "ground_state": {"method": "r²SCAN+rVV10", "program": "our DFT code", "energy_above_hull_meV_per_atom": 206, "magnetic_order": "none"}, "notes_on_the_results": {"notes": ["VASP then ran DD-RSH-CAM on three of the defect's structures and on the perfect cell, with the atoms held. Those are the states that were stable in r²SCAN or might become so, and the hybrid hasn't tested any other charge. The valence-band top is the perfect cell's highest level, moved by r²SCAN's step from its k-point to the true top, and the gap of 8.2 eV is DD-RSH-CAM's by our DFT code. DD-RSH-CAM's share of exact exchange falls from 100% at short range to 38% at long range, which is the inverse of the crystal's electronic permittivity, and is half way between at 0.4 Å.", "As the Fermi level rises through the gap, the defect's charge goes from +1 to 0, then −1. (+1/0) lies 3.52 eV above the valence-band top and 4.72 eV below the conduction-band bottom. (0/−1) lies 6.17 eV above the valence-band top and 2.08 eV below the conduction-band bottom.", "Counting from the valence-band top, the study from r²SCAN+rVV10's energies, in HSE06's gap of 5.7 eV, has (+1/0) at 1.81 eV; (0/−1) at 4.39 eV. That puts (+1/0) 3.88 eV and (0/−1) 1.30 eV below HSE06's conduction-band bottom.", "At a charge of +1, one O atom nearby moves 1.2 Å towards the site, and then has 1 C at 1.22 Å, while one other O atom moves 1.0 Å towards the site, and one C and one O have formed a bond of 1.50 Å. At a charge of 0, with one unpaired electron and 56% of the atoms' spin on one C, its nearest C (at first 1.99 Å away) moves about 0.3 Å outwards. At a charge of −1, its nearest C (at first 1.99 Å away) moves about 0.25 Å outwards.", "At a charge of +1, DD-RSH-CAM leaves a force of 1.9 eV/Å, net of any in the perfect cell, on an atom, so that state might gain up to some tenths of an eV by relaxing.", "At a charge of −1 at least one starting structure didn't settle, or rearranged the whole cell, and is left out.", "In the study in r²SCAN, the last electron at a charge of −1 is bound hardly more deeply, if at all, than one that traps itself in the perfect crystal, which gains 1.36 eV with its self-interaction avoided. So it may belong or pass to the host, and that charge may not be stable. In our tests on nine oxides of Zn, Cd or main-group metals, DD-RSH-CAM's gap was always wider than the measured one, by 0.7 eV on average. So this gap may be too wide, and levels may lie nearer one edge or both than is given.", "The remaining notes are on the crystal's structure and ground state.", "Its volume ends 7% smaller than in the measured structure from which it began. The calculation leaves out thermal and zero-point expansion."]}, "run_times": {"this_property": ["Our DFT code, r²SCAN DFPT permittivity and Born charges with their ground state (52 atoms, 20 k-points, further k-points of its own for the field's response): 32 s on 16 vCPUs (Intel Xeon).", "Our DFT code, RPA@r²SCAN dielectric matrix at one q-point with its ground state (52 atoms, 2 k-points, 2,254 empty bands, 100 eV screening cutoff): 2.9 min on 16 vCPUs (Intel Xeon).", "Our DFT code, DD-RSH-CAM single point (52 atoms, 12 k-points): 3.9 min on 16 vCPUs (Intel Xeon).", "Our DFT code, DD-RSH-CAM's screened stand-in single point with band energies (52 atoms, 12 k-points, bands at 2 k-points): 3.4 min on 16 vCPUs (Intel Xeon).", "Our DFT code, r²SCAN single point, 2 runs (52 atoms): 7 s (20 k-points) and 10 s (84 k-points) on 16 vCPUs (AMD EPYC).", "Our DFT code, r²SCAN single point with band energies, 4 runs (52 atoms): from 6 s (20 k-points, bands at 10 k-points) to 22 s (20 k-points, bands at 58 k-points) on 16 vCPUs (AMD EPYC), summing to 52 s.", "Our DFT code, HSE06 single point with band energies (52 atoms, 12 k-points, bands at 2 k-points): 2.1 min on 16 vCPUs (AMD EPYC).", "Our DFT code, r²SCAN DFPT Γ-point phonons, permittivity and Born charges with their ground state (52 atoms, 20 k-points): 21 min on 16 vCPUs (Intel Xeon).", "pydefect, finite-size charge corrections, 12 runs: 2 to 3 s each on 4 vCPUs, summing to 29 s.", "Its runs, timed or not, include those on the perfect crystal, and the semilocal search for the defect's structures."]}}